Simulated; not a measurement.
{"formula": "BaLu2O4", "space_group": "Pnma", "property": "dielectric response", "method": {"name": "r²SCAN perturbation theory, at 0 K", "program": "dft", "known_error": "In our tests against measurements, in r²SCAN, electronic permittivities of main-group and closed-shell compounds were typically 4% too high (65 crystals), and static ones under 20 were 4% off (85, mostly measured at room temperature)."}, "notes": ["The indices and the reflectance, at normal incidence, hold well below the gap and above the vibrations, and the polarisability is by Clausius and Mossotti's relation. A single permittivity is a mean over directions, and the single index and the reflectance follow from the mean electronic permittivity. The principal indices are listed lowest first, and the birefringence is their spread.", "Tensors have x along a and y in the plane of a and b, and a Born tensor is that of the atom at its site's listed position, with a row for each direction of the field. An element's sites are numbered in the structure's order.", "The listed frequencies are harmonic, at Γ and transverse, with each degenerate set given once. Stability away from Γ wasn't calculated.", "The remaining notes are on the crystal's structure and ground state.", "The gap in r²SCAN is typically 20 to 30% too narrow, by our tests."], "caution": "The crystal's structure or ground state is in some doubt; see the notes after the results.", "structure": {"cell": {"a": 10.3, "b": 3.379, "c": 11.931}, "sites": [["Ba", "4c", 0.2464, 0.25, 0.1499], ["Lu", "4c", 0.0724, 0.25, 0.3897], ["Lu", "4c", 0.0781, 0.25, 0.8922], ["O", "4c", 0.07, 0.25, 0.5738], ["O", "4c", 0.2907, 0.25, 0.8461], ["O", "4c", 0.3865, 0.25, 0.5179], ["O", "4c", 0.4805, 0.25, 0.2825]], "relaxed_in": "r²SCAN", "starting_structure": "a calculated one from the Materials Project"}, "values": {"static_permittivity": 17.4, "electronic_permittivity": 4.11, "ionic_permittivity": 13.3, "refractive_index": 2.03, "principal_refractive_indices": [2.016, 2.017, 2.048], "birefringence": 0.032, "reflectance_below_the_gap": 0.115, "electronic_polarisability_Å3_per_formula_unit": 12.6, "static_permittivity_tensor": [[16.4, 0, 0], [0, 18.9, 0], [0, 0, 17.0]], "electronic_permittivity_tensor": [[4.06, 0, 0], [0, 4.19, 0], [0, 0, 4.07]], "born_charges_e": [{"site": "Ba", "mean": 2.73, "tensor": [[3.0, 0, 0.1], [0, 2.54, 0], [0.11, 0, 2.65]]}, {"site": "Lu1", "mean": 3.75, "tensor": [[3.43, 0, -0.13], [0, 3.96, 0], [-0.14, 0, 3.85]]}, {"site": "Lu2", "mean": 3.69, "tensor": [[3.51, 0, -0.23], [0, 4.07, 0], [-0.16, 0, 3.48]]}, {"site": "O1", "mean": -2.56, "tensor": [[-2.49, 0, -0.16], [0, -2.73, 0], [0.02, 0, -2.48]]}, {"site": "O2", "mean": -2.53, "tensor": [[-2.91, 0, -0.09], [0, -2.64, 0], [-0.07, 0, -2.04]]}, {"site": "O3", "mean": -2.55, "tensor": [[-2.39, 0, 0.1], [0, -2.74, 0], [0.13, 0, -2.52]]}, {"site": "O4", "mean": -2.52, "tensor": [[-2.15, 0, 0.26], [0, -2.46, 0], [0.38, 0, -2.95]]}], "infrared_active_frequencies_cm-1": [67, 69, 71, 80, 85, 96, 119, 123, 142, 155, 170, 178, 227, 244, 249, 253, 268, 287, 290, 297, 332, 349, 372, 380, 381, 426, 466, 478, 546, 546, 574, 575], "permittivity_that_each_adds": [0.0, 0.01, 0.01, 0.06, 0.01, 0.0, 0.02, 0.33, 0.47, 0.68, 0.0, 0.05, 0.31, 0.58, 0.59, 4.82, 2.71, 0.09, 2.02, 0.03, 0.03, 0.01, 0.02, 0.01, 0.29, 0.09, 0.01, 0.02, 0.0, 0.0, 0.0, 0.0], "other_optical_frequencies_cm-1": [51, 65, 67, 71, 72, 77, 78, 82, 91, 93, 93, 98, 101, 115, 129, 149, 162, 165, 175, 181, 184, 226, 249, 270, 276, 278, 293, 301, 325, 330, 335, 336, 336, 349, 365, 382, 383, 384, 393, 394, 395, 421, 442, 445, 492, 500, 551, 575, 581], "highest_polar_longitudinal_frequency_cm-1": 578}, "ground_state": {"method": "r²SCAN", "program": "dft", "energy_above_hull_meV_per_atom": 0, "magnetic_order": "none"}, "notes_on_the_results": {"notes": ["Of the 13.3 that the ions add to the mean permittivity, 4.82 comes from the vibration at 253 cm⁻¹ (kinetic energy 88% O), 2.71 from that at 268 cm⁻¹ (86% O and 14% Lu) and 2.02 from that at 290 cm⁻¹ (92% O). The lowest vibration that adds 0.1 or more is at 123 cm⁻¹ (72% Lu, 18% Ba and 10% O), and adds 0.33. The polar vibrations' mean frequency, weighted by what each adds and taken over inverse squares, is 233 cm⁻¹. That leaves out those under 119 cm⁻¹, which together add only 0.09.", "The lowest optical vibration's kinetic energy is 66% Lu and 29% Ba, and the highest one's 99% O.", "The structure's symmetry forbids piezoelectricity.", "The remaining notes are on the crystal's structure and ground state.", "Learned potentials relaxed some other structures of this formula and put them higher, and DFT didn't calculate them, so one may still be lower."]}, "run_times": {"this_property": ["r²SCAN DFPT Γ-point phonons, permittivity and Born charges with their ground state (28 atoms, 24 k-points, 160-point k-mesh for the field's response in a reduced basis): 18 min on 16 vCPUs (AMD EPYC)."]}}